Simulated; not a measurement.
{"formula": "AuCl3", "space_group": "P2_1/c", "property": "Bader charges", "method": {"name": "r²SCAN+rVV10, with Bader's analysis of the density", "program": "our DFT code", "known_error": "In our tests on over 100 crystals, our DFT code's and VASP's mean charges of an element differed by 0.01 e in the median, and by about 0.3 e at most, in perchlorates, where our DFT code's match a calculation with all the electrons."}, "notes": ["Sites are numbered by element in the order of the structure's list, and are given only where an element's atoms differ by 0.05 e or more.", "A Bader charge is not an oxidation state: in a salt it's usually smaller, and in an alloy it also counts how the atoms share the space.", "Our own script averages the atoms' charges, and gives any maximum of the density on a bond between two like atoms of a non-metal or metalloid to those atoms.", "The values leave out spin–orbit coupling."], "caution": "The crystal's structure or ground state is in some doubt; see the notes after the results.", "structure": {"cell": {"a": 6.447, "b": 10.945, "c": 6.273, "beta": 112.12}, "sites": [["Au", "4e", 0.0301, 0.0881, 0.239], ["Cl", "4e", 0.2112, 0.661, 0.1058], ["Cl", "4e", 0.2645, 0.0042, 0.0661], ["Cl", "4e", 0.3222, 0.1709, 0.53]], "relaxed_in": "r²SCAN+rVV10", "starting_structure": "a measured one from the Crystallography Open Database"}, "values": {"mean_charges_e": {"Au": 0.85, "Cl": -0.28}, "charges_of_unlike_sites_e": {"Cl1": -0.32, "Cl2": -0.23, "Cl3": -0.3}, "mean_basin_volumes_Å3": {"Au": 19.9, "Cl": 27.6}}, "ground_state": {"method": "r²SCAN+rVV10", "program": "our DFT code", "energy_above_hull_meV_per_atom": 0, "magnetic_order": "none"}, "notes_on_the_results": {"notes": ["The remaining notes are on the crystal's structure and ground state.", "In our tests on crystals of molecules, so narrow a gap in r²SCAN+rVV10 was typically 25 to 40% narrower than HSE06's."]}, "run_times": {"this_property": ["Our DFT code, r²SCAN+rVV10 single point with Bader charges (16 atoms, 96 k-points): 14 s on 16 vCPUs (AMD EPYC)."]}}